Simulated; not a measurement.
{"formula": "Ba3InAs3", "space_group": "Cmce", "property": "spin–orbit splittings at the band edges", "method": {"name": "r²SCAN with spin–orbit coupling", "program": "dft", "known_error": "In our tests on 11 semiconductors with no atom heavier than tellurium, r²SCAN's split-off energies were typically 5% under the measured ones (in Carrier and Wei, arXiv:cond-mat/0403409), while its gaps are usually too narrow, and its spin splittings have had only one test against measurement (Sakano et al., arXiv:1205.3005)."}, "notes": ["The bands, and so the gap, were made self-consistent with spin–orbit coupling, with no atom moved.", "The crystal has an inversion, which with time reversal keeps every level twofold, so no band's spins are split."], "caution": "The crystal's structure or ground state is in some doubt; see the notes after the results.", "values": {"r²SCAN_gap_without_the_coupling_eV": 0.8, "r²SCAN_gap_with_the_coupling_eV": 0.75, "valence_top_at": "Γ", "conduction_bottom_at": "Γ", "valence_spin_splitting_meV": 0, "valence_spin_splitting_coefficient_α_eV_Å": 0, "conduction_spin_splitting_meV": 0, "conduction_spin_splitting_coefficient_α_eV_Å": 0}, "structure": {"cell": {"a": 20.324, "b": 6.994, "c": 13.479}, "sites": [["Ba", "8f", 0, 0.1748, 0.15], ["Ba", "16g", 0.1767, 0.1857, 0.8691], ["In", "8d", 0.4134, 0, 0], ["As", "8f", 0, 0.2141, 0.3968], ["As", "16g", 0.1602, 0.2085, 0.6225]], "relaxed_in": "r²SCAN+rVV10", "starting_structure": "a guess, made by putting other elements into another crystal's structure, and relaxing or resizing it with learned potentials"}, "ground_state": {"method": "r²SCAN+rVV10", "program": "dft", "energy_above_hull_meV_per_atom": 22, "magnetic_order": "none"}, "notes_on_the_results": {"notes": ["Without the coupling, neither edge is a threefold level that lies clear of the other bands, so no split-off energy is given.", "The remaining notes are on the crystal's structure and ground state.", "The crystal lies 22 meV per atom above another structure of this formula, a measured one (COD 8103915) in space group Pnma.", "At its size, the gap in r²SCAN+rVV10 is typically 20 to 40% too narrow, by our tests, and can be under half the real one."]}, "run_times": {"this_property": ["r²SCAN single point (28 atoms, 12 k-points): 42 s on 4 vCPUs (Intel Xeon).", "r²SCAN single point (28 atoms, 48 k-points): 21 s on 16 vCPUs (AMD EPYC).", "r²SCAN single point with band energies, 2 runs (28 atoms, 45 k-points): 18 s (bands at 4 k-points) and 22 s (bands at 49 k-points) on 16 vCPUs.", "r²SCAN+SOC single point with band energies (28 atoms, 16 k-points, with a search for the band edges over many further k-points): 31 s on 16 vCPUs (AMD EPYC).", "Together these used 27 vCPU-minutes."]}}